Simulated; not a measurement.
{"formula": "CuAlTeS", "space_group": "I2_12_12_1", "property": "dielectric response", "method": {"name": "r²SCAN perturbation theory, at 0 K", "program": "dft", "known_error": "In our tests against measurements, in r²SCAN, electronic permittivities over 5, in transition metals' compounds, were typically 16% too high (12 crystals), and static ones under 20 in those compounds were 13% off (10, mostly measured at room temperature)."}, "notes": ["In our tests on crystals that have gaps under 1.5 eV and no Pb or Bi, the electronic permittivity was up to 40% off.", "Our six compounds of Cu had electronic permittivities 15 to 38% too high.", "The indices and the reflectance, at normal incidence, hold well below the gap and above the vibrations, and the polarisability is by Clausius and Mossotti's relation. A single permittivity is a mean over directions, and the single index and the reflectance follow from the mean electronic permittivity. The principal indices are listed lowest first, and the birefringence is their spread.", "Tensors have x along a and y in the plane of a and b, and a Born tensor is that of the atom at its site's listed position, with a row for each direction of the field.", "The listed frequencies are harmonic, at Γ and transverse, with each degenerate set given once. Stability away from Γ wasn't calculated.", "The static permittivity is for a cell that keeps its shape, so it leaves out any part from a piezoelectric strain.", "The values leave out spin–orbit coupling.", "The remaining notes are on the crystal's structure and ground state.", "r²SCAN puts Cu's and Ag's filled d levels too high, so such a compound's gap is typically 0.6 to 1.1 eV too narrow, and can close."], "caution": "Some of these results are doubtful; see the notes after them.", "values": {"static_permittivity": 9.43, "electronic_permittivity": 7.4, "ionic_permittivity": 2.02, "refractive_index": 2.72, "principal_refractive_indices": [2.709, 2.721, 2.734], "birefringence": 0.025, "reflectance_below_the_gap": 0.214, "electronic_polarisability_Å3_per_formula_unit": 14.7, "static_permittivity_tensor": [[9.45, 0, 0], [0, 9.11, 0], [0, 0, 9.72]], "electronic_permittivity_tensor": [[7.4, 0, 0], [0, 7.34, 0], [0, 0, 7.47]], "born_charges_e": [{"site": "Cu", "mean": 0.78, "tensor": [[0.82, 0.12, 0], [-0.02, 0.73, 0], [0, 0, 0.8]]}, {"site": "Al", "mean": 2.59, "tensor": [[2.56, 0.07, 0], [-0.04, 2.52, 0], [0, 0, 2.71]]}, {"site": "Te", "mean": -1.38, "tensor": [[-1.17, 0, 0], [0, -1.33, -0.54], [0, -0.53, -1.63]]}, {"site": "S", "mean": -2.0, "tensor": [[-2.2, 0, -0.67], [0, -1.92, 0], [-0.66, 0, -1.88]]}], "infrared_active_frequencies_cm-1": [59, 67, 89, 92, 132, 154, 163, 164, 175, 236, 237, 249, 325, 338, 369, 386, 389], "permittivity_that_each_adds": [0.0, 0.0, 0.01, 0.01, 0.08, 0.0, 0.07, 0.06, 0.02, 0.1, 0.02, 0.2, 0.23, 0.09, 0.46, 0.41, 0.28], "other_optical_frequencies_cm-1": [90, 157, 261, 368], "highest_polar_longitudinal_frequency_cm-1": 420}, "structure": {"cell": {"a": 5.676, "b": 5.689, "c": 11.198}, "sites": [["Cu", "4c", 0, 0.25, 0.1009], ["Al", "4c", 0, 0.25, 0.6105], ["Te", "4a", 0.2376, 0, 0.25], ["S", "4b", 0.25, 0.5139, 0]], "relaxed_in": "r²SCAN", "starting_structure": "a calculated one from the Open Quantum Materials Database"}, "ground_state": {"method": "r²SCAN", "program": "dft", "energy_above_hull_meV_per_atom": 71, "magnetic_order": "none"}, "notes_on_the_results": {"notes": ["The k-mesh may be coarse for the vibrations. It wasn't refined further, since a small error in their forces would change the static permittivity by under 4%.", "The least direct gap is only 1.18 eV in r²SCAN, whose gaps are usually too narrow, so the electronic permittivity and the figures that grow with it may be too large. In our tests r²SCAN's ε∞ was 7% above measurement in GaAs, but 29% in Cu₂O, whose band edge has d states.", "Of the 2.02 that the ions add to the mean permittivity, 0.46 comes from the vibration at 369 cm⁻¹ (kinetic energy 54% S and 44% Al), 0.41 from that at 386 cm⁻¹ (52% Al and 48% S) and 0.28 from that at 389 cm⁻¹ (67% Al and 33% S). The lowest vibration that adds 0.1 or more is at 236 cm⁻¹ (86% S and 11% Cu), and adds 0.10. The polar vibrations' mean frequency, weighted by what each adds and taken over inverse squares, is 297 cm⁻¹. That leaves out those under 154 cm⁻¹, which together add only 0.10.", "The lowest optical vibration's kinetic energy is 59% Cu and 28% Te, and the highest one's 67% Al and 33% S."]}, "run_times": {"this_property": ["r²SCAN DFPT Γ-point phonons, permittivity and Born charges with their ground state (8 atoms, 128 k-points, further k-points of its own for the field's response): 56 s on 16 vCPUs (AMD EPYC)."]}}